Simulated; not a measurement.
{"series": "Crystals in Pnma with 4 Ni, 4 Y and 4 X in the primitive cell: Hall coefficients", "what_changes": "the element X, and at times its site or the structure's type", "about": "These values are gathered from the members' own records, and the series may have further members that aren't given here. A pair of members is compared in the methods that have both. The methods disagree on it if two put it in opposite orders, each by more than any stated margin, and it's otherwise too close to tell if one is within that margin. Signs are counted likewise. A percentage is null where the mean size is within the margin. Agreement between methods doesn't show that they're right.", "quantities": [{"quantity": "the mean weak-field Hall coefficient at 295 K, for equal mean free paths, in 1e-10 m³/C", "methods_and_checks": ["Plane-wave PAW DFT, on perfect crystals at zero pressure, some of which may really be disordered, or stable only at another pressure or temperature. The main method is r²SCAN. Every method takes the main one's 0 K lattice. The transport is semiclassical, and the scattering isn't calculated: all states are assumed to have equal paths. The mean is a third of the Hall tensor's trace, and is negative for electrons. Our Hall coefficients missed their lab check, which was fixed beforehand for equal paths. In 15 nonmagnetic compounds at room temperature, two of them silicides and none an aluminide, the main method's differed from the measured ones by a median 59%, with one sign wrong, and 5 of 14 elements' signs were wrong too. For equal times the compounds' differed by 57%, with no sign wrong. With the phonons' own scattering they differed by 39%, with no sign wrong, in the 14 that gave a value. Most of the measurements are of films or were read off figures, and three doubtful ones were left out. Other studies of three of our worst misses, which we looked for only afterwards, differ from those used by up to tenfold and lie nearer to ours, so these figures may overstate our errors up to twofold."], "members": [{"member": "YNiSi (Pnma)", "note": "In HSE06 the program warned of a possible lower state, with a gap or unpaired spins, though true metals can get that warning too. None was searched for. In r²SCAN its ρλ differs 2.4-fold between directions, so a polycrystal's Hall coefficient can lie far from this mean.", "r²SCAN": 2.0, "PBEsol": 2.02, "LAK": 2.04, "HSE06": 2.12, "r²SCAN with spin–orbit coupling": 1.97}, {"member": "YNiGa (Pnma)", "note": "In HSE06 the program warned of a possible lower state, with a gap or unpaired spins, though true metals can get that warning too. None was searched for. For a field along at least one axis, the Hall coefficient's sign depends on the scattering.", "r²SCAN": -2.78, "PBEsol": -2.59, "LAK": -3.16, "HSE06": -2.95, "r²SCAN with spin–orbit coupling": -2.85}, {"member": "YNiGe (Pnma)", "note": "In HSE06 the program warned of a possible lower state, with a gap or unpaired spins, though true metals can get that warning too. None was searched for. For a field along at least one axis, the Hall coefficient's sign depends on the scattering.", "r²SCAN": 2.4, "PBEsol": 2.28, "LAK": 2.48, "HSE06": 2.41, "r²SCAN with spin–orbit coupling": 2.43}, {"member": "YNiSn (Pnma)", "note": "In HSE06 the program warned of a possible lower state, with a gap or unpaired spins, though true metals can get that warning too. None was searched for. In r²SCAN its ρλ differs 2.1-fold between directions, so a polycrystal's Hall coefficient can lie far from this mean.", "r²SCAN": 2.58, "PBEsol": 2.47, "LAK": 2.62, "HSE06": 2.53, "r²SCAN with spin–orbit coupling": 2.62}], "agreement": {"margin": 0.05, "all methods": {"on_each_member's_sign": {"agree": 4, "disagree": 0}, "on_each_pair's_order": {"agree": 6, "disagree": 0}}, "PBEsol against r²SCAN": {"on_each_member's_sign": {"agree": 4, "disagree": 0}, "on_each_pair's_order": {"agree": 6, "disagree": 0}, "mean_difference": -0.005, "mean_absolute_difference_as_percent_of_the_mean_size": 4.5, "mean_absolute_difference_in_changes_between_members_as_percent_of_their_mean_size": 6.4}, "LAK against r²SCAN": {"on_each_member's_sign": {"agree": 4, "disagree": 0}, "on_each_pair's_order": {"agree": 6, "disagree": 0}, "mean_difference": -0.055, "mean_absolute_difference_as_percent_of_the_mean_size": 5.5, "mean_absolute_difference_in_changes_between_members_as_percent_of_their_mean_size": 8.4}, "HSE06 against r²SCAN": {"on_each_member's_sign": {"agree": 4, "disagree": 0}, "on_each_pair's_order": {"agree": 6, "disagree": 0}, "mean_difference": -0.0225, "mean_absolute_difference_as_percent_of_the_mean_size": 3.6, "mean_absolute_difference_in_changes_between_members_as_percent_of_their_mean_size": 5.6}, "r²SCAN with spin–orbit coupling against r²SCAN": {"on_each_member's_sign": {"agree": 4, "disagree": 0}, "on_each_pair's_order": {"agree": 6, "disagree": 0}, "mean_difference": -0.0075, "mean_absolute_difference_as_percent_of_the_mean_size": 1.7, "mean_absolute_difference_in_changes_between_members_as_percent_of_their_mean_size": 2.4}}}, {"quantity": "the mean weak-field Hall coefficient at 295 K, for equal relaxation times, in 1e-10 m³/C", "methods_and_checks": ["Plane-wave PAW DFT, on perfect crystals at zero pressure, some of which may really be disordered, or stable only at another pressure or temperature. The main method is r²SCAN. Every method takes the main one's 0 K lattice. The transport is semiclassical, and the scattering isn't calculated: all states are assumed to have equal times. The mean is a third of the Hall tensor's trace, and is negative for electrons. Our Hall coefficients missed their lab check, which was fixed beforehand for equal paths. In 15 nonmagnetic compounds at room temperature, two of them silicides and none an aluminide, the main method's differed from the measured ones by a median 59%, with one sign wrong, and 5 of 14 elements' signs were wrong too. For equal times the compounds' differed by 57%, with no sign wrong. With the phonons' own scattering they differed by 39%, with no sign wrong, in the 14 that gave a value. Most of the measurements are of films or were read off figures, and three doubtful ones were left out. Other studies of three of our worst misses, which we looked for only afterwards, differ from those used by up to tenfold and lie nearer to ours, so these figures may overstate our errors up to twofold."], "members": [{"member": "YNiSi (Pnma)", "note": "In HSE06 the program warned of a possible lower state, with a gap or unpaired spins, though true metals can get that warning too. None was searched for. In r²SCAN its ρλ differs 2.4-fold between directions, so a polycrystal's Hall coefficient can lie far from this mean.", "r²SCAN": 2.51, "PBEsol": 2.46, "LAK": 2.55, "HSE06": 2.68, "r²SCAN with spin–orbit coupling": 2.58}, {"member": "YNiGa (Pnma)", "note": "In HSE06 the program warned of a possible lower state, with a gap or unpaired spins, though true metals can get that warning too. None was searched for. For a field along at least one axis, the Hall coefficient's sign depends on the scattering.", "r²SCAN": -2.08, "PBEsol": -2.54, "LAK": -1.95, "HSE06": -2.0, "r²SCAN with spin–orbit coupling": -2.12}, {"member": "YNiGe (Pnma)", "note": "In HSE06 the program warned of a possible lower state, with a gap or unpaired spins, though true metals can get that warning too. None was searched for. For a field along at least one axis, the Hall coefficient's sign depends on the scattering.", "r²SCAN": 3.37, "PBEsol": 3.31, "LAK": 3.15, "HSE06": 3.31, "r²SCAN with spin–orbit coupling": 3.39}, {"member": "YNiSn (Pnma)", "note": "In HSE06 the program warned of a possible lower state, with a gap or unpaired spins, though true metals can get that warning too. None was searched for. In r²SCAN its ρλ differs 2.1-fold between directions, so a polycrystal's Hall coefficient can lie far from this mean.", "r²SCAN": 3.69, "PBEsol": 3.55, "LAK": 3.58, "HSE06": 3.61, "r²SCAN with spin–orbit coupling": 3.81}], "agreement": {"margin": 0.05, "all methods": {"on_each_member's_sign": {"agree": 4, "disagree": 0}, "on_each_pair's_order": {"agree": 6, "disagree": 0}}, "PBEsol against r²SCAN": {"on_each_member's_sign": {"agree": 4, "disagree": 0}, "on_each_pair's_order": {"agree": 6, "disagree": 0}, "mean_difference": -0.177, "mean_absolute_difference_as_percent_of_the_mean_size": 6.1, "mean_absolute_difference_in_changes_between_members_as_percent_of_their_mean_size": 7.2}, "LAK against r²SCAN": {"on_each_member's_sign": {"agree": 4, "disagree": 0}, "on_each_pair's_order": {"agree": 6, "disagree": 0}, "mean_difference": -0.04, "mean_absolute_difference_as_percent_of_the_mean_size": 4.3, "mean_absolute_difference_in_changes_between_members_as_percent_of_their_mean_size": 6.6}, "HSE06 against r²SCAN": {"on_each_member's_sign": {"agree": 4, "disagree": 0}, "on_each_pair's_order": {"agree": 6, "disagree": 0}, "mean_difference": 0.0275, "mean_absolute_difference_as_percent_of_the_mean_size": 3.3, "mean_absolute_difference_in_changes_between_members_as_percent_of_their_mean_size": 4.9}, "r²SCAN with spin–orbit coupling against r²SCAN": {"on_each_member's_sign": {"agree": 4, "disagree": 0}, "on_each_pair's_order": {"agree": 6, "disagree": 0}, "mean_difference": 0.0425, "mean_absolute_difference_as_percent_of_the_mean_size": 2.1, "mean_absolute_difference_in_changes_between_members_as_percent_of_their_mean_size": 2.9}}}, {"quantity": "the transverse magnetoresistance at 295 K, in 10 T and for a path of 10 nm, in %", "methods_and_checks": ["Plane-wave PAW DFT, on perfect crystals at zero pressure, some of which may really be disordered, or stable only at another pressure or temperature. The main method is r²SCAN. Every method takes the main one's 0 K lattice. The transport is semiclassical, and the scattering isn't calculated: all states are assumed to have equal paths. It's a mean over three axes at right angles, and has no lab check."], "members": [{"member": "YNiSi (Pnma)", "note": "In HSE06 the program warned of a possible lower state, with a gap or unpaired spins, though true metals can get that warning too. None was searched for.", "r²SCAN": 2.3, "PBEsol": 2.4, "LAK": 2.2, "HSE06": 2.2, "r²SCAN with spin–orbit coupling": 3.1}, {"member": "YNiGa (Pnma)", "note": "In HSE06 the program warned of a possible lower state, with a gap or unpaired spins, though true metals can get that warning too. None was searched for.", "r²SCAN": 2.2, "PBEsol": 2.3, "LAK": 2.1, "HSE06": 2.2, "r²SCAN with spin–orbit coupling": 3.0}, {"member": "YNiGe (Pnma)", "note": "In HSE06 the program warned of a possible lower state, with a gap or unpaired spins, though true metals can get that warning too. None was searched for.", "r²SCAN": 2.3, "PBEsol": 2.3, "LAK": 2.2, "HSE06": 2.0, "r²SCAN with spin–orbit coupling": 3.1}, {"member": "YNiSn (Pnma)", "note": "In HSE06 the program warned of a possible lower state, with a gap or unpaired spins, though true metals can get that warning too. None was searched for.", "r²SCAN": 2.3, "PBEsol": 2.4, "LAK": 2.2, "HSE06": 2.1, "r²SCAN with spin–orbit coupling": 3.1}], "agreement": {"margin": 0.01, "all methods": {"on_each_member's_sign": {"agree": 4, "disagree": 0}, "on_each_pair's_order": {"agree": 0, "disagree": 2, "too_close_to_tell": 4}}, "PBEsol against r²SCAN": {"on_each_member's_sign": {"agree": 4, "disagree": 0}, "on_each_pair's_order": {"agree": 2, "disagree": 0, "too_close_to_tell": 4}, "mean_difference": 0.075, "mean_absolute_difference_as_percent_of_the_mean_size": 3.3, "mean_absolute_difference_in_changes_between_members_as_percent_of_their_mean_size": 100.0}, "LAK against r²SCAN": {"on_each_member's_sign": {"agree": 4, "disagree": 0}, "on_each_pair's_order": {"agree": 3, "disagree": 0, "too_close_to_tell": 3}, "mean_difference": -0.1, "mean_absolute_difference_as_percent_of_the_mean_size": 4.4, "mean_absolute_difference_in_changes_between_members_as_percent_of_their_mean_size": 0.0}, "HSE06 against r²SCAN": {"on_each_member's_sign": {"agree": 4, "disagree": 0}, "on_each_pair's_order": {"agree": 0, "disagree": 2, "too_close_to_tell": 4}, "mean_difference": -0.15, "mean_absolute_difference_as_percent_of_the_mean_size": 6.6, "mean_absolute_difference_in_changes_between_members_as_percent_of_their_mean_size": 333.3}, "r²SCAN with spin–orbit coupling against r²SCAN": {"on_each_member's_sign": {"agree": 4, "disagree": 0}, "on_each_pair's_order": {"agree": 3, "disagree": 0, "too_close_to_tell": 3}, "mean_difference": 0.8, "mean_absolute_difference_as_percent_of_the_mean_size": 35.2, "mean_absolute_difference_in_changes_between_members_as_percent_of_their_mean_size": 0.0}}}]}